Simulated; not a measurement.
{"series": "Ions by the loss of H from hydrocarbon radicals, in the gas", "what_changes": "the carbon skeleton", "about": "These values are gathered from the members' own records, and the series may have further members that aren't given here. A pair of members is compared in the methods that have both. The methods disagree on it if two put it in opposite orders, each by more than any stated margin, and it's otherwise too close to tell if one is within that margin. Signs are counted likewise. A percentage is null where the mean size is within the margin. Agreement between methods doesn't show that they're right.", "quantities": [{"quantity": "the threshold at 0 K of dissociative attachment, with the electron on what is lost, in eV", "methods_and_checks": ["A threshold is the least energy that an electron has to bring for the parts at rest, with no barrier or resonance calculated, and a negative one means that the step gives out energy. Single points in PySCF, in a triple-zeta basis with diffuse functions (quadruple zeta for CCSD(T)), on ωB97X-D3(BJ) structures, with a shared spin–orbit shift and, unless the value is vertical, zero-point energy. A member may never have been made. Each ion has the lowest form that any start reached. Other isomers weren't searched for, and may lie lower. Thresholds of attachment aren't checked against measurements."], "members": [{"member": "e⁻ + CH3 → CH2 + H⁻", "ωB97M-V": 3.95, "PBE0-D3(BJ)": 4.04, "r²SCAN-D4": 3.94, "B2GP-PLYP-D3(BJ)": 4.16, "CCSD(T)": 3.98}, {"member": "e⁻ + C2H → C2 + H⁻", "ωB97M-V": 4.18, "PBE0-D3(BJ)": 4.36, "r²SCAN-D4": 4.24, "B2GP-PLYP-D3(BJ)": 4.35, "CCSD(T)": 4.15}, {"member": "e⁻ + C2H3 → C2H2 + H⁻", "ωB97M-V": 0.77, "PBE0-D3(BJ)": 1.13, "r²SCAN-D4": 1.13, "B2GP-PLYP-D3(BJ)": 0.94, "CCSD(T)": 0.77}, {"member": "e⁻ + C2H3 → CH2C + H⁻", "ωB97M-V": 2.48, "PBE0-D3(BJ)": 2.95, "r²SCAN-D4": 2.97, "B2GP-PLYP-D3(BJ)": 2.87, "CCSD(T)": 2.62}, {"member": "e⁻ + C2H5 → C2H4 + H⁻", "ωB97M-V": 0.77, "PBE0-D3(BJ)": 1.08, "r²SCAN-D4": 1.08, "B2GP-PLYP-D3(BJ)": 1.02, "CCSD(T)": 0.77}, {"member": "e⁻ + C2H5 → CH3CH + H⁻", "note": "The singlet of CH3CH lies too close to its triplet to be sure of its spin.", "ωB97M-V": 3.83, "PBE0-D3(BJ)": 3.9, "r²SCAN-D4": 3.77, "B2GP-PLYP-D3(BJ)": 4.03, "CCSD(T)": 3.85}, {"member": "e⁻ + CH2C≡CH → CHCCH + H⁻", "note": "In the reference determinant of B2GP-PLYP-D3(BJ), CHCCH is a mixture of spins (⟨S²⟩ is 2.17, against 2.00 for a pure triplet), which makes B2GP-PLYP-D3(BJ) less sure.", "ωB97M-V": 3.31, "PBE0-D3(BJ)": 3.37, "r²SCAN-D4": 3.21, "B2GP-PLYP-D3(BJ)": 3.61, "CCSD(T)": 3.43}, {"member": "e⁻ + allyl → CH2=C=CH2 + H⁻", "ωB97M-V": 1.61, "PBE0-D3(BJ)": 1.9, "r²SCAN-D4": 1.89, "B2GP-PLYP-D3(BJ)": 1.86, "CCSD(T)": 1.68}, {"member": "e⁻ + allyl → CH2CHCH + H⁻", "ωB97M-V": 3.89, "PBE0-D3(BJ)": 3.95, "r²SCAN-D4": 3.8, "B2GP-PLYP-D3(BJ)": 4.1, "CCSD(T)": 3.94}, {"member": "e⁻ + nPr → C3H6 + H⁻", "ωB97M-V": 0.63, "PBE0-D3(BJ)": 0.91, "r²SCAN-D4": 0.91, "B2GP-PLYP-D3(BJ)": 0.86, "CCSD(T)": 0.65}, {"member": "e⁻ + nPr → CH3CH2CH + H⁻", "note": "The singlet of CH3CH2CH lies too close to its triplet to be sure of its spin.", "ωB97M-V": 3.85, "PBE0-D3(BJ)": 3.91, "r²SCAN-D4": 3.79, "B2GP-PLYP-D3(BJ)": 4.04, "CCSD(T)": 3.87}, {"member": "e⁻ + iPr → C3H6 + H⁻", "ωB97M-V": 0.78, "PBE0-D3(BJ)": 1.08, "r²SCAN-D4": 1.08, "B2GP-PLYP-D3(BJ)": 1.01, "CCSD(T)": 0.78}, {"member": "e⁻ + iPr → CMe2 + H⁻", "note": "The methods disagree on the spin of CMe2: the triplet is lower in PBE0-D3(BJ) and r²SCAN-D4, by up to 0.30 eV. The relaxed CMe2 is taken as the singlet in every method.", "ωB97M-V": 3.54, "PBE0-D3(BJ)": 3.94, "r²SCAN-D4": 3.93, "B2GP-PLYP-D3(BJ)": 3.92, "CCSD(T)": 3.66}, {"member": "e⁻ + nBu → 1-C4H8 + H⁻", "ωB97M-V": 0.63, "PBE0-D3(BJ)": 0.92, "r²SCAN-D4": 0.92, "B2GP-PLYP-D3(BJ)": 0.87, "CCSD(T)": 0.67}, {"member": "e⁻ + nBu → CH3CH2CH2CH + H⁻", "note": "The singlet of CH3CH2CH2CH lies too close to its triplet to be sure of its spin.", "ωB97M-V": 3.83, "PBE0-D3(BJ)": 3.9, "r²SCAN-D4": 3.78, "B2GP-PLYP-D3(BJ)": 4.02, "CCSD(T)": 3.86}, {"member": "e⁻ + tBu → Me2C=CH2 + H⁻", "ωB97M-V": 0.76, "PBE0-D3(BJ)": 1.07, "r²SCAN-D4": 1.07, "B2GP-PLYP-D3(BJ)": 0.97, "CCSD(T)": 0.76}, {"member": "e⁻ + Cp → C5H4 (SMILES [C]1C=CC=C1) + H⁻", "ωB97M-V": 4.08, "PBE0-D3(BJ)": 4.12, "r²SCAN-D4": 3.97, "B2GP-PLYP-D3(BJ)": 4.27, "CCSD(T)": 4.09}, {"member": "e⁻ + Ph → C6H4 (SMILES c1ccccc#1) + H⁻", "ωB97M-V": 2.87, "PBE0-D3(BJ)": 3.19, "r²SCAN-D4": 3.11, "B2GP-PLYP-D3(BJ)": 2.99, "CCSD(T)": 2.74}, {"member": "e⁻ + CH2Ph → C7H6 (SMILES [CH]c1ccccc1) + H⁻", "note": "In the reference determinant of B2GP-PLYP-D3(BJ), CH2Ph is a mixture of spins (⟨S²⟩ is 0.95, against 0.75 for a pure doublet), which makes B2GP-PLYP-D3(BJ) less sure. The singlet of C7H6 (SMILES [CH]c1ccccc1) lies too close to its triplet to be sure of its spin. Its own record has more doubts.", "ωB97M-V": 3.95, "PBE0-D3(BJ)": 4.01, "r²SCAN-D4": 3.88, "B2GP-PLYP-D3(BJ)": 4.15, "CCSD(T)": 3.99}], "agreement": {"margin": 0.05, "all methods": {"on_each_member's_sign": {"agree": 19, "disagree": 0}, "on_each_pair's_order": {"agree": 147, "disagree": 4, "too_close_to_tell": 20}}, "PBE0-D3(BJ) against ωB97M-V": {"on_each_member's_sign": {"agree": 19, "disagree": 0}, "on_each_pair's_order": {"agree": 153, "disagree": 0, "too_close_to_tell": 18}, "mean_difference": 0.212, "mean_absolute_difference_as_percent_of_the_mean_size": 8.1, "mean_absolute_difference_in_changes_between_members_as_percent_of_their_mean_size": 9.8}, "r²SCAN-D4 against ωB97M-V": {"on_each_member's_sign": {"agree": 19, "disagree": 0}, "on_each_pair's_order": {"agree": 149, "disagree": 4, "too_close_to_tell": 18}, "mean_difference": 0.145, "mean_absolute_difference_as_percent_of_the_mean_size": 7.8, "mean_absolute_difference_in_changes_between_members_as_percent_of_their_mean_size": 14.3}, "B2GP-PLYP-D3(BJ) against ωB97M-V": {"on_each_member's_sign": {"agree": 19, "disagree": 0}, "on_each_pair's_order": {"agree": 158, "disagree": 0, "too_close_to_tell": 13}, "mean_difference": 0.228, "mean_absolute_difference_as_percent_of_the_mean_size": 8.7, "mean_absolute_difference_in_changes_between_members_as_percent_of_their_mean_size": 4.3}, "CCSD(T) against ωB97M-V": {"on_each_member's_sign": {"agree": 19, "disagree": 0}, "on_each_pair's_order": {"agree": 157, "disagree": 0, "too_close_to_tell": 14}, "mean_difference": 0.0289, "mean_absolute_difference_as_percent_of_the_mean_size": 1.8, "mean_absolute_difference_in_changes_between_members_as_percent_of_their_mean_size": 3.9}}}, {"quantity": "the threshold at 0 K of dissociative ionisation, in eV", "methods_and_checks": ["A threshold is the least energy that an electron has to bring for the parts at rest, with no barrier or resonance calculated, and a negative one means that the step gives out energy. Single points in PySCF, in a triple-zeta basis with diffuse functions (quadruple zeta for CCSD(T)), on ωB97X-D3(BJ) structures, with a shared spin–orbit shift and, unless the value is vertical, zero-point energy. A member may never have been made. Each ion has the lowest form that any start reached. Other isomers weren't searched for, and may lie lower. The check that follows covers only the members that are marked as within it. On 16 measured thresholds of dissociative ionisation (of halomethanes, three hydrides and three carbonyls), ωB97M-V is off by a mean of 0.25 eV (2.1%), which passes the limit of 3% that was set beforehand, as do its trends."], "members": [{"member": "e⁻ + CH3 → CH2⁺ + H + 2 e⁻", "ωB97M-V": 14.99, "PBE0-D3(BJ)": 15.1, "r²SCAN-D4": 15.22, "B2GP-PLYP-D3(BJ)": 14.92, "CCSD(T)": 15.04}, {"member": "e⁻ + C2H3 → C2H2⁺ + H + 2 e⁻", "ωB97M-V": 12.69, "PBE0-D3(BJ)": 12.87, "r²SCAN-D4": 12.91, "B2GP-PLYP-D3(BJ)": 12.7, "CCSD(T)": 12.84}, {"member": "e⁻ + C2H3 → CH2C⁺ + H + 2 e⁻", "ωB97M-V": 14.46, "PBE0-D3(BJ)": 14.71, "r²SCAN-D4": 14.76, "B2GP-PLYP-D3(BJ)": 14.62, "CCSD(T)": 14.66}, {"member": "e⁻ + C2H5 → C2H4⁺ + H + 2 e⁻", "ωB97M-V": 11.77, "PBE0-D3(BJ)": 11.87, "r²SCAN-D4": 11.93, "B2GP-PLYP-D3(BJ)": 11.8, "CCSD(T)": 11.96}, {"member": "e⁻ + C2H5 → CH3CH⁺ (rearranged) + H + 2 e⁻", "note": "CH3CH⁺ has 1 stretched or broken C–H bond (2.17 Å) and 1 new C–H contact at a bonding distance (1.09 Å). So this value isn't comparable with an intact ion's.", "ωB97M-V": 11.77, "PBE0-D3(BJ)": 11.87, "r²SCAN-D4": 11.93, "B2GP-PLYP-D3(BJ)": 11.8, "CCSD(T)": 11.96}, {"member": "e⁻ + CH2C≡CH → CHCCH⁺ + H + 2 e⁻", "ωB97M-V": 13.05, "PBE0-D3(BJ)": 13.08, "r²SCAN-D4": 13.04, "B2GP-PLYP-D3(BJ)": 12.97, "CCSD(T)": 13.09}, {"member": "e⁻ + allyl → CH2=C=CH2⁺ + H + 2 e⁻", "ωB97M-V": 11.82, "PBE0-D3(BJ)": 11.88, "r²SCAN-D4": 11.87, "B2GP-PLYP-D3(BJ)": 11.88, "CCSD(T)": 12.06}, {"member": "e⁻ + allyl → CH2CHCH⁺ (rearranged) + H + 2 e⁻", "note": "CH2CHCH⁺ has 1 stretched or broken C–H bond (2.09 Å) and 1 new C–H contact at a bonding distance (1.09 Å). So this value isn't comparable with an intact ion's.", "ωB97M-V": 11.82, "PBE0-D3(BJ)": 11.88, "r²SCAN-D4": 11.87, "B2GP-PLYP-D3(BJ)": 11.88, "CCSD(T)": 12.06}, {"member": "e⁻ + nPr → C3H6⁺ + H + 2 e⁻", "ωB97M-V": 10.83, "PBE0-D3(BJ)": 10.86, "r²SCAN-D4": 10.89, "B2GP-PLYP-D3(BJ)": 10.87, "CCSD(T)": 11.06}, {"member": "e⁻ + nPr → CH3CH2CH⁺ (rearranged) + H + 2 e⁻", "note": "CH3CH2CH⁺ has 1 stretched or broken C–C bond (2.53 Å) and 1 new C–C contact at a bonding distance (1.45 Å). So this value isn't comparable with an intact ion's.", "ωB97M-V": 10.83, "PBE0-D3(BJ)": 10.86, "r²SCAN-D4": 10.89, "B2GP-PLYP-D3(BJ)": 10.87, "CCSD(T)": 11.06}, {"member": "e⁻ + iPr → C3H6⁺ + H + 2 e⁻", "ωB97M-V": 10.98, "PBE0-D3(BJ)": 11.04, "r²SCAN-D4": 11.06, "B2GP-PLYP-D3(BJ)": 11.01, "CCSD(T)": 11.19}, {"member": "e⁻ + iPr → CMe2⁺ + H + 2 e⁻", "ωB97M-V": 11.84, "PBE0-D3(BJ)": 11.81, "r²SCAN-D4": 11.78, "B2GP-PLYP-D3(BJ)": 11.86, "CCSD(T)": 12.04}, {"member": "e⁻ + nBu → 1-C4H8⁺ + H + 2 e⁻"}, {"member": "e⁻ + nBu → CH3CH2CH2CH⁺ (rearranged) + H + 2 e⁻", "note": "CH3CH2CH2CH⁺ has 1 stretched or broken C–H bond (2.18 Å) and 1 new C–H contact at a bonding distance (1.09 Å). So this value isn't comparable with an intact ion's."}, {"member": "e⁻ + tBu → Me2C=CH2⁺ + H + 2 e⁻", "ωB97M-V": 10.44, "PBE0-D3(BJ)": 10.48, "r²SCAN-D4": 10.48, "B2GP-PLYP-D3(BJ)": 10.46, "CCSD(T)": 10.66}, {"member": "e⁻ + Cp → C5H4⁺ (from the SMILES [C]1C=CC=C1) + H + 2 e⁻", "ωB97M-V": 13.41, "PBE0-D3(BJ)": 13.2, "r²SCAN-D4": 13.07, "B2GP-PLYP-D3(BJ)": 13.2, "CCSD(T)": 13.45}, {"member": "e⁻ + Ph → C6H4⁺ (from the SMILES c1ccccc#1) + H + 2 e⁻", "ωB97M-V": 12.99, "PBE0-D3(BJ)": 13.08, "r²SCAN-D4": 13.01, "B2GP-PLYP-D3(BJ)": 13.0, "CCSD(T)": 12.99}, {"member": "e⁻ + CH2Ph → C7H6⁺ (from the SMILES [CH]c1ccccc1) + H + 2 e⁻", "note": "In the reference determinant of B2GP-PLYP-D3(BJ), CH2Ph is a mixture of spins (⟨S²⟩ is 0.95, against 0.75 for a pure doublet), which makes B2GP-PLYP-D3(BJ) less sure.", "ωB97M-V": 12.1, "PBE0-D3(BJ)": 12.05, "r²SCAN-D4": 12.06, "B2GP-PLYP-D3(BJ)": 11.89, "CCSD(T)": 12.13}]}, {"quantity": "the threshold at 0 K of dissociative attachment, with the electron on what remains, in eV", "methods_and_checks": ["A threshold is the least energy that an electron has to bring for the parts at rest, with no barrier or resonance calculated, and a negative one means that the step gives out energy. Single points in PySCF, in a triple-zeta basis with diffuse functions (quadruple zeta for CCSD(T)), on ωB97X-D3(BJ) structures, with a shared spin–orbit shift and, unless the value is vertical, zero-point energy. A member may never have been made. Each ion has the lowest form that any start reached. Other isomers weren't searched for, and may lie lower. Thresholds of attachment aren't checked against measurements."], "members": [{"member": "e⁻ + CH3 → CH2⁻ + H", "ωB97M-V": 4.06, "PBE0-D3(BJ)": 4.08, "r²SCAN-D4": 4.09, "B2GP-PLYP-D3(BJ)": 4.11, "CCSD(T)": 4.07}, {"member": "e⁻ + C2H3 → CH2C⁻ + H", "ωB97M-V": 2.82, "PBE0-D3(BJ)": 2.88, "r²SCAN-D4": 2.89, "B2GP-PLYP-D3(BJ)": 2.86, "CCSD(T)": 2.87}, {"member": "e⁻ + C2H5 → CH3CH⁻ + H", "ωB97M-V": 4.23, "PBE0-D3(BJ)": 4.26, "r²SCAN-D4": 4.24, "B2GP-PLYP-D3(BJ)": 4.27, "CCSD(T)": 4.22}, {"member": "e⁻ + CH2C≡CH → CHCCH⁻ + H", "ωB97M-V": 3.05, "PBE0-D3(BJ)": 2.97, "r²SCAN-D4": 2.88, "B2GP-PLYP-D3(BJ)": 3.02, "CCSD(T)": 3.03}, {"member": "e⁻ + allyl → CH2CHCH⁻ + H", "ωB97M-V": 3.8, "PBE0-D3(BJ)": 3.85, "r²SCAN-D4": 3.84, "B2GP-PLYP-D3(BJ)": 3.83, "CCSD(T)": 3.81}, {"member": "e⁻ + nPr → CH3CH2CH⁻ + H", "ωB97M-V": 4.07, "PBE0-D3(BJ)": 4.1, "r²SCAN-D4": 4.06, "B2GP-PLYP-D3(BJ)": 4.1, "CCSD(T)": 4.05}, {"member": "e⁻ + iPr → CMe2⁻ + H", "ωB97M-V": 4.11, "PBE0-D3(BJ)": 4.12, "r²SCAN-D4": 4.08, "B2GP-PLYP-D3(BJ)": 4.12, "CCSD(T)": 4.07}, {"member": "e⁻ + nBu → CH3CH2CH2CH⁻ + H", "ωB97M-V": 4.01, "PBE0-D3(BJ)": 4.05, "r²SCAN-D4": 4.02, "B2GP-PLYP-D3(BJ)": 4.05, "CCSD(T)": 4.0}, {"member": "e⁻ + Cp → C5H4⁻ (from the SMILES [C]1C=CC=C1) + H", "ωB97M-V": 3.13, "PBE0-D3(BJ)": 3.02, "r²SCAN-D4": 2.99, "B2GP-PLYP-D3(BJ)": 3.01, "CCSD(T)": 3.07}, {"member": "e⁻ + Ph → C6H4⁻ (from the SMILES c1ccccc#1) + H", "ωB97M-V": 2.91, "PBE0-D3(BJ)": 2.95, "r²SCAN-D4": 2.95, "B2GP-PLYP-D3(BJ)": 2.84, "CCSD(T)": 2.88}, {"member": "e⁻ + CH2Ph → C7H6⁻ (from the SMILES [CH]c1ccccc1) + H", "note": "In the reference determinant of B2GP-PLYP-D3(BJ), CH2Ph is a mixture of spins (⟨S²⟩ is 0.95, against 0.75 for a pure doublet), which makes B2GP-PLYP-D3(BJ) less sure.", "ωB97M-V": 3.52, "PBE0-D3(BJ)": 3.58, "r²SCAN-D4": 3.57, "B2GP-PLYP-D3(BJ)": 3.53, "CCSD(T)": 3.52}], "agreement": {"margin": 0.05, "all methods": {"on_each_member's_sign": {"agree": 11, "disagree": 0}, "on_each_pair's_order": {"agree": 45, "disagree": 1, "too_close_to_tell": 9}}, "PBE0-D3(BJ) against ωB97M-V": {"on_each_member's_sign": {"agree": 11, "disagree": 0}, "on_each_pair's_order": {"agree": 48, "disagree": 0, "too_close_to_tell": 7}, "mean_difference": 0.0136, "mean_absolute_difference_as_percent_of_the_mean_size": 1.3, "mean_absolute_difference_in_changes_between_members_as_percent_of_their_mean_size": 9.2}, "r²SCAN-D4 against ωB97M-V": {"on_each_member's_sign": {"agree": 11, "disagree": 0}, "on_each_pair's_order": {"agree": 47, "disagree": 1, "too_close_to_tell": 7}, "mean_difference": -0.00909, "mean_absolute_difference_as_percent_of_the_mean_size": 1.5, "mean_absolute_difference_in_changes_between_members_as_percent_of_their_mean_size": 13.3}, "B2GP-PLYP-D3(BJ) against ωB97M-V": {"on_each_member's_sign": {"agree": 11, "disagree": 0}, "on_each_pair's_order": {"agree": 48, "disagree": 0, "too_close_to_tell": 7}, "mean_difference": 0.00273, "mean_absolute_difference_as_percent_of_the_mean_size": 1.2, "mean_absolute_difference_in_changes_between_members_as_percent_of_their_mean_size": 9.2}, "CCSD(T) against ωB97M-V": {"on_each_member's_sign": {"agree": 11, "disagree": 0}, "on_each_pair's_order": {"agree": 48, "disagree": 0, "too_close_to_tell": 7}, "mean_difference": -0.0109, "mean_absolute_difference_as_percent_of_the_mean_size": 0.7, "mean_absolute_difference_in_changes_between_members_as_percent_of_their_mean_size": 5.3}}}]}